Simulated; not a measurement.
{"formula": "Zr3N4", "space_group": "Pnma", "property": "point defect", "of": {"defect": "interstitial H"}, "method": {"name": "HSE06 supercell at one k-point, with the atoms held where r²SCAN left them after a search in PBEsol, and corrected for its size", "program": "VASP 6.6.1, with our DFT code for the band gap and the permittivities, and pydefect 0.10.1 for the correction", "known_error": "Hydrogen's levels were 0.09 eV from measured ones on average in eight semiconductors."}, "notes": ["Charges from +1 to −1 were calculated, in a supercell of 84 atoms whose images lie 9.8 Å apart. There, at one mean-value k-point, away from Γ, VASP relaxed twelve defect structures with PBEsol, and then, with r²SCAN, the best at each charge that the defect held. A relaxation stops, often at its first step in the second functional, once it is predicted to gain under 4 meV more in the first or 8 meV in the second, and that gain is counted. One that runs out of steps may have up to 50 meV left. The size correction (after Kumagai and Oba) uses a static permittivity of 46 to 70 by axis.", "Only its likeliest places were calculated, so a lower one may have been missed. Only the nearest neighbours are listed, so longer bonds may be left out.", "The remaining notes are on the crystal's structure and ground state.", "The gap in r²SCAN is typically 20 to 30% too narrow, by our tests."], "structure": {"cell": {"a": 9.797, "b": 3.282, "c": 10.817}, "sites": [["Zr", "4c", 0.0691, 0.25, 0.1249], ["Zr", "4c", 0.1069, 0.25, 0.5935], ["Zr", "4c", 0.2308, 0.25, 0.8529], ["N", "4c", 0.006, 0.25, 0.7745], ["N", "4c", 0.2624, 0.25, 0.2151], ["N", "4c", 0.3567, 0.25, 0.4819], ["N", "4c", 0.397, 0.25, 0.9723]], "relaxed_in": "r²SCAN", "starting_structure": "a calculated one from the Materials Project"}, "values": {"host_band_gap_eV": 1.98, "stable_charges": [1, -1], "transition_levels": [{"charges": "+1/-1", "above_valence_band_eV": 1.84, "below_conduction_band_eV": 0.15}]}, "ground_state": {"method": "r²SCAN", "program": "our DFT code", "energy_above_hull_meV_per_atom": 0, "magnetic_order": "none"}, "notes_on_the_results": {"notes": ["VASP then ran HSE06 on three of the defect's structures and on the perfect cell, with the atoms held. Those are the states that were stable in r²SCAN or might become so, and the hybrid hasn't tested any other charge. The valence-band top is the perfect cell's highest level, moved by r²SCAN's step from its k-point to the true top, and the gap of 2.0 eV is HSE06's by our DFT code.", "As the Fermi level rises through the gap, the defect's charge goes from +1 to −1. (+1/−1) lies 1.84 eV above the valence-band top and 0.15 eV below the conduction-band bottom. It takes more than one electron at once (negative U), and there the charge 0 lies 0.14 eV higher by a hydrogen-like estimate.", "Counting from the valence-band top, the study from r²SCAN's energies, in the same gap, has (+1/−1) at 1.79 eV.", "At a charge of +1, it has 1 N at 1.04 Å. At a charge of −1, it has 3 Zr at 2.03 to 2.13 Å and 6 N at 2.21 to 2.45 Å."]}, "run_times": {"this_property": ["Our DFT code, r²SCAN single point (28 atoms, 32 k-points): 14 s on 4 vCPUs (AMD EPYC).", "Our DFT code, HSE06 single point with band energies (28 atoms, 48 k-points, bands at 1 k-point): 4.0 min on 16 vCPUs (AMD EPYC).", "Our DFT code, r²SCAN single point with band energies (28 atoms, 81 k-points, bands at 4 k-points): 9 s on 16 vCPUs (AMD EPYC).", "Our DFT code, r²SCAN DFPT Γ-point phonons, permittivity and Born charges with their ground state (28 atoms, 84 k-points, further k-points of its own for the field's response): 3.0 min on 16 vCPUs (AMD EPYC).", "pydefect, finite-size charge corrections, 14 runs: 2 to 3 s each on 4 vCPUs (AMD EPYC), summing to 37 s.", "Its runs, timed or not, include those on the perfect crystal, and the semilocal search for the defect's structures."]}}